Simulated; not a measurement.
{"formula": "Tl2PbMnBr6", "space_group": "R-3", "property": "magnetic ground state among collinear orders", "method": {"name": "r²SCAN+U+rVV10 (U = 1.7 eV on Mn)", "program": "dft", "known_error": "On oxides and halides with a U in our tests, it told rightly whether a magnet has a net moment or is an antiferromagnet in 158 of 184, missed measured ordered moments by 0.3 μB on average, and gave an order to 10 of 11 that really have none. Its competing phases and elements may have used any of our builds. Put on one zero, their energies agreed within 0.13 meV per atom in nine of ten, but about one magnetic run in fifty ended in another state."}, "notes": ["The moments are spins alone, and a site's is that within a sphere whose radius is about 0.4 of its atom's shortest bond.", "The values with spin–orbit coupling rest on a further run, with no atom moved and the spins started along c. All the others leave it out.", "In our tests on five chlorides and bromides, the gap in r²SCAN with a U was up to 1.5 eV too narrow.", "With spin–orbit coupling a gap in r²SCAN+U+rVV10 is usually too narrow, so it needn't be nearer the real one than the gap without."], "caution": "Some of these results are doubtful; see the notes after them.", "values": {"magnetic_order": "antiferromagnetic", "kind_of_order_is_decided_in_this_method": true, "net_moment_μB_per_formula_unit": 0.0, "site_moments_μB": {"Mn": [4.53, -4.53]}, "with_spin_orbit": {"sizes_of_spin_moments_μB": {"Mn": 4.53}}, "without_it_on_the_same_k_points": {"sizes_of_spin_moments_μB": {"Mn": 4.53}}, "list_of_orders": [{"order": "the ground state's order (spins opposed in 1/3 of the Mn–Mn pairs at 7.60 Å)", "energy_meV_per_magnetic_atom": -6.8}, {"order": "spins opposed in all of the Mn–Mn pairs at 7.60 Å", "energy_meV_per_magnetic_atom": -6.6}, {"order": "spins opposed in 2/3 of the Mn–Mn pairs at 7.60 Å", "energy_meV_per_magnetic_atom": -0.6}, {"order": "parallel spins", "energy_meV_per_magnetic_atom": 0}]}, "structure": {"cell": {"a": 7.922, "c": 18.203}, "sites": [["Tl", "6c", 0, 0, 0.2694], ["Pb", "3a", 0, 0, 0], ["Mn", "3b", 0, 0, 0.5], ["Br", "18f", 0.0286, 0.4274, 0.25]], "relaxed_in": "r²SCAN+U+rVV10 (U = 1.7 eV on Mn)", "starting_structure": "a calculated one from the Alexandria database"}, "ground_state": {"method": "r²SCAN+U+rVV10", "program": "dft", "energy_above_hull_meV_per_atom": 54}, "notes_on_the_results": {"notes": ["By their coarse meshes of k-points, the list's energies can be several meV off.", "Spins are opposed in 1/3 of the Mn–Mn pairs at 7.60 Å and in 2/3 at 7.92 Å. The spins form alternating (101) layers, 6.4 Å apart. With its spins parallel, the net moment is 5.00 μB per formula unit, which counts the spin outside the spheres too.", "This is the lowest state found from four collinear starts. The list's distances and energies, per Mn, are from rougher runs with fewer k-points, on the structure relaxed from parallel spins. With the full k-points, and relaxed only where that promised a gain, this state lies 2.9 meV per Mn below parallel spins. Relaxing this order promised next to no gain, so its structure is the one to which the parallel start relaxed."]}}